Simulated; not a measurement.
{"formula": "MgHfN2", "space_group": "I4_1/amd", "property": "point defect", "of": {"defect": "interstitial H"}, "method": {"name": "r²SCAN supercell at one k-point, searched from several starting structures in PBEsol, corrected for its size, and set against HSE06's band edges", "program": "VASP 6.6.1, with our DFT code for the band edges and the permittivity, and pydefect 0.10.1 for the correction", "known_error": "Hydrogen's levels were 0.07 eV from measured ones on average in eight semiconductors; formation energies were 0.5 eV off for Schottky and Frenkel pairs, nearly all in halides, and a like calculation of neutral oxygen vacancies was 0.8 eV off."}, "notes": ["Charges from +1 to −1 were calculated, in a supercell of 80 atoms whose images lie 9.9 Å apart. There, at one mean-value k-point, away from Γ, VASP relaxed ten defect structures with PBEsol, and then, with r²SCAN, the best at each charge that the defect held. A relaxation stops, often at its first step in the second functional, once it is predicted to gain under 4 meV more in the first or 8 meV in the second, and that gain is counted. One that runs out of steps may have up to 50 meV left. The size correction (after Kumagai and Oba) uses a static permittivity of 38 to 46 by axis.", "H₂ is taken as no richer than at 1000 K and 1 bar, and all else is at 0 K.", "Only its likeliest places were calculated, so a lower one may have been missed. Only the nearest neighbours are listed, so longer bonds may be left out.", "The remaining notes are on the crystal's structure and ground state.", "The gap in r²SCAN is typically 20 to 30% too narrow, by our tests."], "caution": "Some of these results are doubtful; see the notes after them.", "structure": {"origin_choice": 2, "cell": {"a": 4.418, "c": 9.142}, "sites": [["Mg", "4a", 0, 0.75, 0.125], ["Hf", "4b", 0, 0.25, 0.375], ["N", "8e", 0, 0.25, 0.1353]], "relaxed_in": "r²SCAN", "starting_structure": "a calculated one from the Open Quantum Materials Database"}, "values": {"host_band_gap_eV": 1.78, "stable_charges": [1, 0], "transition_levels": [{"charges": "+1/0", "above_valence_band_eV": 1.78, "below_conduction_band_eV": 0.0, "kind": "shallow donor"}], "formation_energy_with_fermi_level_at_valence_band_top_eV": {"+1": 0.05, "0": 1.83}, "formation_energy_with_fermi_level_in_mid_gap_eV": 0.94, "growth_for_these_energies": {"favours_the_defect": "most", "chemical_potentials_from_elements_at_0_K_eV": {"H": -0.71}, "in_equilibrium_with": ["H₂ gas at 1000 K and 1 bar"]}}, "ground_state": {"method": "r²SCAN", "program": "our DFT code", "energy_above_hull_meV_per_atom": 0, "magnetic_order": "none"}, "notes_on_the_results": {"notes": ["Aligned by the mean electrostatic potential, HSE06's valence-band top lies 0.50 eV below r²SCAN's, and its conduction-band bottom 0.04 eV above r²SCAN's, whose gap is 1.25 eV with the supercell's settings. These values leave out spin–orbit coupling, which narrows the ground state's gap by 0.06 eV. Unless it is said below, a deep level stays put while those edges move, so its depth changes by that edge's shift.", "The level (+1/0) is shallow: no deeper state of its electron was found by a search that began in PBEsol, and a hydrogen-like model with a calculated band mass of 0.28 free-electron masses binds it by under 0.01 eV.", "At a charge of +1, it has 1 N at 1.02 Å.", "With the Fermi level at the valence-band top, the formation energy is 4.82 eV at a charge of −1. By these runs that charge is never stable, and in a larger cell the defect may not keep it."]}, "run_times": {"this_property": ["Our DFT code, r²SCAN single point (8 atoms, 5×5×5 k-mesh): 7 s on 4 vCPUs (AMD EPYC).", "Our DFT code, HSE06 single point (8 atoms, 6×6×6 k-mesh): 21 s on 16 vCPUs (AMD EPYC).", "Our DFT code, r²SCAN single point with band energies (8 atoms, 245 k-points, bands at 4 k-points): 7 s on 4 vCPUs (AMD EPYC).", "Our DFT code, r²SCAN DFPT Γ-point phonons, permittivity and Born charges with their ground state (8 atoms, 245 k-points, further k-points of its own for the field's response): 14 s on 16 vCPUs (AMD EPYC).", "pydefect, finite-size charge corrections, 10 runs: 2 to 3 s each on 4 vCPUs (AMD EPYC), summing to 21 s.", "Its runs, timed or not, include those on the perfect crystal, and any on an element, but not those behind its hull of competing phases."]}}